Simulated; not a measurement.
{"film": "amorphous InGaZnO₄ (cooled at 270 K/ps)", "defect": "one added H", "method": "Plane-wave PAW DFT in VASP 6.6.1, with the potentials In_d, Ga_d_GW, Zn, O and H, at 450 eV, in a periodic amorphous cell of about 72 metal atoms, made self-consistent at the one k-point (¼, ¼, ¼). Each run begins with a rough one in PBEsol, which in a charged cell gives a BRMIX warning, as it starts from neutral atoms. Every run is a single point at a structure that r²SCAN relaxed in our DFT code, in a cell that a learned potential had quenched. A defect's structure is a minimum from a search about one site. It needn't be the lowest there, nor its charge the stable one. The cell has one defect for about 100 O, and a uniform background cancels any charge. Its O are matched to the perfect film's by the least movement, which also names any vacant site, and a distance from the defect is from the nearest of that site and its H. r²SCAN and LAK are meta-GGAs, and HSE06 is a screened hybrid. A shift is a core electron's binding energy, as XPS sees it, less its element's mean in the perfect cell. An initial-state shift has no hole, and is that of the depth of r²SCAN's 1s level, for the metals too. A shift with the hole comes from the cost in total energy of taking an electron from one atom's O 1s, In 3d, Ga 2p or Zn 2p shell and out of the cell, while the valence electrons relax, without spin, and the atoms and the other core electrons are held. That cost less the 1s level's depth is set against its mean over eight O, or two atoms of that metal, drawn at random from the perfect cell, and the difference is added to the initial-state shift. A defect's cell is aligned with the perfect one on the levels of the half of the atoms that lie furthest from the defect. The atoms described are any hydroxyl's O, the nearest metal to any H on metal and, where electrons are trapped, the nearby metal or pair of metals whose spheres gain most s electrons in r²SCAN. Beside an H, those must also match the metals that hold the electrons in our DFT code. If that leaves no O or no metal, the most changed one is added, which is that within 4 Å whose 1s level the defect moves most, up or down. In, Ga and Zn count as bonded to O within 2.65, 2.35 and 2.5 Å, and to H within 2.45, 2.2 and 2.25, and H to O within 1.3.", "film's_making": "The film is modelled by 8 cubic, periodic and stoichiometric cells of 168 atoms, with no surface and no hydrogen of their own. A learned potential cooled each from a melt, at 270 K/ps from 1,900 to 700 K, at no pressure. r²SCAN relaxed the cells to zero pressure, though a cube keeps a shear stress of about 1 GPa, and aged them: it put a vacancy (neutral, and +2) or a proton at each O, or a hydride beside each metal atom, relaxed, undid that and relaxed again, and kept any form that was over 0.04 eV lower with no O–O or metal–metal bond. A wider search can still find lower ones. A sputtered or ALD film isn't made so, and its structure may differ.", "known_errors": "An initial-state shift can have the wrong sign beside a defect: in our first 450 or so defects, r²SCAN's hole added 0.4 to 1.0 eV at a hydroxyl, and took 0.3 to 1.0 eV from a metal with trapped electrons, 0.2 ± 0.1 from a hydride's metal and 0.1 ± 0.2 from an O beside a vacancy. Beside a charged defect that was alone, with no free carriers, the shifts would be roughly 0.2 eV higher for each positive charge and lower for each negative one, which can be 100% of them, and that isn't added. The few drawn atoms leave the zero of the shifts with a hole unsure by about 0.04 eV, or 8% of a shift of 0.5 eV. In five defects' cells, a cutoff of 600 eV or four k-points moved r²SCAN's shifts by at most 0.01 eV, or 2% of their mean size. Between gases, such shifts were within about 5% of those of PySCF with all electrons, though each metal had only two or three gases. No larger cell was tried, and no second code has repeated a film.", "lab_check": "Against hydroxyls' measured O 1s shifts in eight crystalline hydroxides and oxyhydroxides, r²SCAN's were 14% (0.16 eV) off on average, mostly too small, which passes our bar of 25%. LAK's and HSE06's were 12% off. In amorphous InGaZnO₄, ZnGa₂O₄ and ZnAl₂O₄, seven separations of O 1s from a metal's line, less the same in that metal's own oxide, were 92% (0.23 eV) off in r²SCAN, which misses that bar, though the sources themselves scatter by 0.1 to 0.3 eV. The shifts of metal–metal bonds in GaSe and InSe had the right sign and were 33% too small, but are too few for a test. No shift at a vacancy or a hydride was checked.", "series": "XPS shifts: added H atoms in amorphous InGaZnO₄ (cooled at 270 K/ps)", "cell": {"name": "cell 1, site 158", "atoms_with_no_defect": "In24 Ga24 Zn24 O96", "side_Å": 13.06, "film's_density_g/cm³": 5.75}, "charge": "−1", "hydrogen_is": "H on metal", "atoms_within_4_Å_of_the_defect_or_described_below,_by_their_numbers_in_this_cell,_xyz_in_Å": "H 168: 0.00 0.00 0.00; Zn 61: -1.10 -1.11 -0.76; In 3: 1.26 -0.90 1.24; Zn 58: 1.13 1.68 -0.56; O 114: -0.75 -1.81 1.43; O 158: 2.49 0.32 -0.15; O 136: -0.07 -0.64 -2.47; O 102: -0.55 2.52 -0.13; Ga 47: -2.09 1.73 0.31; O 104: -2.74 0.17 -0.48; O 137: -1.79 1.16 2.06; O 159: 1.19 0.90 2.71; O 93: 2.12 -2.45 0.11; Ga 43: -0.22 1.01 -3.22; O 151: 1.17 2.09 -2.53; Ga 34: -0.43 1.72 3.20; In 8: -1.74 -0.83 3.11; O 87: -2.03 -2.58 -1.70; O 161: -1.96 1.57 -2.90; Zn 67: 3.49 -1.40 -0.78; O 84: 2.50 2.92 0.43", "about_this_form": ["This form came from a search for H on metal, which usually isn't the lowest at this charge: in r²SCAN a hydroxyl beside a metal–metal bond is often lower."], "atoms": [{"line": "O 1s of atom 136", "is": "the most changed O within 4 Å", "neighbours_(and_how_many_O_each_metal_has)": "Ga at 1.82 Å (4 O), In at 2.02 Å (5 O), Zn at 2.05 Å (4 O)", "from_the_defect_Å": 2.55, "in_the_perfect_film": "Ga at 1.84 Å (4 O), Zn at 1.97 Å (4 O), In at 2.04 Å (5 O)", "moved_from_there_Å": 0.23, "initial-state_shift_in_r²SCAN_eV": -0.12, "of_which_the_change_from_the_perfect_film_eV": -0.29, "shift_with_the_hole_eV": {"r²SCAN": -0.08, "LAK": -0.08, "HSE06": -0.09}}, {"line": "Zn 2p of atom 61", "is": "the nearest metal to an H on metal", "neighbours": "O at 1.98, 2.05, 2.09 and 2.33 Å; H at 1.74 Å; nearest metal In at 3.10 Å", "from_the_defect_Å": 1.74, "in_the_perfect_film": "O at 1.92, 1.95, 1.97 and 2.09 Å; nearest metal Ga at 3.23 Å", "moved_from_there_Å": 0.11, "initial-state_shift_in_r²SCAN_eV": 0.47, "of_which_the_change_from_the_perfect_film_eV": 0.43, "shift_with_the_hole_eV": {"r²SCAN": 0.23, "LAK": 0.24, "HSE06": 0.23}}], "other_atoms_within_4_Å": {"columns": "the atom (and its neighbours), its distance from the defect in Å, its initial-state shift in r²SCAN, and the change in that from the perfect film, in eV", "rows": ["In 3 (5 O and 1 H, was 5 O) 1.98 -0.08 0.22", "Zn 58 (4 O and 1 H, was 4 O) 2.10 -0.07 0.06", "O 114 (In2GaZn, was In2Zn) 2.43 -0.03 0.10", "O 158 (In2Zn2, was In2Zn) 2.51 -0.41 0.01", "O 102 (GaZn2) 2.58 -0.19 -0.09", "Ga 47 (4 O) 2.73 0.18 -0.01", "O 104 (In2GaZn) 2.78 0.57 -0.05", "O 137 (InGa2Zn) 2.96 0.23 0.02", "O 159 (InGaZn2) 3.10 0.65 0.07", "O 93 (InGaZn) 3.24 -0.53 -0.23", "Ga 43 (4 O) 3.38 -0.23 -0.03", "O 151 (InGaZn2) 3.48 0.25 0.08", "Ga 34 (4 O) 3.66 0.15 0.00", "In 8 (5 O) 3.66 0.08 0.03", "O 87 (Ga2Zn) 3.70 0.20 0.00", "O 161 (InGaZn) 3.84 -0.10 0.06", "Zn 67 (4 O) 3.84 0.06 -0.03", "O 84 (InGaZn2) 3.86 0.18 0.03"]}, "initial-state_shifts_in_r²SCAN_of_the_cell's_96_O": {"mean_change_from_the_perfect_film_of_the_12_within_4_Å_eV": -0.02, "greatest_eV": {"here": 0.86, "at_the_same_sites_in_the_perfect_film": 0.82}, "number_over_+0.8_eV": {"here": 1, "at_the_same_sites_in_the_perfect_film": 1}}, "rough_addition_to_the_shifts_beside_the_defect_if_it_were_alone,_with_no_background_or_free_carriers,_as_a_point_charge_in_the_film's_calculated_static_permittivity_eV": -0.21, "mean_seconds_for_one_hole_on_16_vCPUs,_with_the_last_two_starting_from_r²SCAN's_orbitals": {"the start in PBEsol": 470, "r²SCAN": 492, "LAK": 488, "HSE06": 2640}, "run_times": ["r²SCAN ground state, with core levels and field gradients, in VASP, 2 runs (168 to 169 atoms): 627 to 793 s each on 16 vCPUs (AMD EPYC).", "single points with a core hole in r²SCAN, then LAK, then HSE06, in VASP, 2 runs (169 atoms): 3,268 to 4,918 s each on 16 vCPUs (AMD EPYC, Intel Xeon).", "LAK ground state, with core levels and field gradients, in VASP (169 atoms): 911 s on 16 vCPUs (AMD EPYC).", "HSE06 ground state, with core levels and field gradients, in VASP (169 atoms): 4,332 s on 16 vCPUs (AMD EPYC)."]}